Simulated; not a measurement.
{"formula": "PdSn4As2", "space_group": "C2/m", "property": "plasma frequency and Fermi velocity", "method": {"name": "r²SCAN+rVV10", "program": "The DFT code and BoltzTraP2 26.3.1", "known_error": "In our tests on 28 metals, its plasma frequencies missed the measured ones by 13% in the median and were mostly too high, most of all in the magnets Fe and FeSn, at 1.7 and 2.6 times the measured."}, "notes": ["BoltzTraP2 interpolated the bands from 666 irreducible k-points. The sums over the Fermi surface are at 300 K, without spin–orbit coupling. The plasma frequency is Drude's, unscreened. All electrons are taken to have one mean free path λ, which isn't calculated. Correlations that make electrons heavier are left out."], "structure": {"cell": {"a": 12.456, "b": 3.957, "c": 7.568, "beta": 109.31}, "sites": [["Pd", "2a", 0, 0, 0], ["Sn", "4i", 0.1225, 0, 0.3535], ["Sn", "4i", 0.3574, 0, 0.0482], ["As", "4i", 0.3493, 0, 0.4022]], "relaxed_in": "r²SCAN+rVV10", "starting_structure": "a calculated one from the Alexandria database"}, "values": {"plasma_frequency_eV": 4.51, "rms_fermi_velocity_1e5_m_per_s": 9.07, "resistivity_times_mean_free_path_1e-16_ohm_m2": 23.6, "lowest_plasma_frequency_eV": 1.75, "highest_plasma_frequency_eV": 5.93, "resistivity_times_mean_free_path_along_best_axis_1e-16_ohm_m2": 13.9, "resistivity_times_mean_free_path_along_worst_axis_1e-16_ohm_m2": 138}, "ground_state": {"method": "r²SCAN+rVV10", "program": "dft", "energy_above_hull_meV_per_atom": 70, "magnetic_order": "none"}, "notes_on_the_results": {"notes": ["The plasma frequency is 5.93 eV along b, 4.76 along a and 1.75 normal to the ab plane, with a root mean square of 4.51. On their own k-mesh, these sums have 0.24 states per eV and atom at the Fermi level.", "The resistivity times λ is 13.9 × 10⁻¹⁶ Ω m² along b, 21.0 along a and 138 normal to the ab plane, with a harmonic mean of 23.6.", "The remaining notes are on the crystal's structure and ground state.", "The crystal's relaxation began in space group P-1 with 7 atoms in the primitive cell, and ended within 0.03 Å of the higher symmetry of space group C2/m."]}, "run_times": {"this_property": ["r²SCAN+rVV10 single point with band energies, 3 runs (7 atoms, 288 k-points): from 9 s (bands at 320 k-points) to 14 s (bands at 666 k-points) on 16 vCPUs (AMD EPYC), summing to 33 s.", "BoltzTraP2, band interpolation and Boltzmann transport, 2 runs (7 atoms, 4 bands): 7 s (211 irreducible k-points) and 8 s (666 irreducible k-points) on 4 vCPUs (AMD EPYC).", "Together these used 9.8 vCPU-minutes."]}}